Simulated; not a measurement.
{"formula": "C15H18ClF2NO", "space_group": "C2", "property": "spin–orbit splittings at the band edges", "method": {"name": "r²SCAN with spin–orbit coupling", "program": "dft", "known_error": "In our tests on 11 semiconductors with no atom heavier than tellurium, r²SCAN's split-off energies were typically 5% under the measured ones (in Carrier and Wei, arXiv:cond-mat/0403409), while its gaps are usually too narrow, and its spin splittings have had only one test against measurement (Sakano et al., arXiv:1205.3005)."}, "notes": ["The bands, and so the gap, were made self-consistent with spin–orbit coupling, with no atom moved.", "Coordinates of k are in the reciprocal axes of the conventional cell.", "The remaining notes are on the crystal's structure and ground state.", "In a crystal of molecules, the gap in r²SCAN+rVV10 was typically 35 to 45% narrower than by G₀W₀ in our tests."], "values": {"r²SCAN_gap_without_the_coupling_eV": 4.09, "r²SCAN_gap_with_the_coupling_eV": 4.08, "valence_top_at": "near k = (0.58, 0, 0.33)", "conduction_bottom_at": "Γ", "valence_spin_splitting_meV": 16, "conduction_spin_splitting_meV": 0, "conduction_spin_splitting_coefficient_α_eV_Å": "under 0.05"}, "structure": {"cell": {"a": 14.669, "b": 11.413, "c": 8.807, "beta": 117.15}, "sites": [["C", "4c", 0.0647, 0, 0.3286], ["C", "4c", 0.071, 0.3934, 0.8328], ["C", "4c", 0.0872, 0.6639, 0.301], ["C", "4c", 0.1123, 0.9893, 0.2089], ["C", "4c", 0.1183, 0.2485, 0.6965], ["C", "4c", 0.123, 0.6198, 0.1907], ["C", "4c", 0.1239, 0.488, 0.7804], ["C", "4c", 0.1374, 0.6347, 0.4733], ["C", "4c", 0.148, 0.0912, 0.1471], ["C", "4c", 0.1399, 0.9527, 0.5042], ["C", "4c", 0.1757, 0.3344, 0.6409], ["C", "4c", 0.2099, 0.5496, 0.2531], ["C", "4c", 0.2223, 0.5602, 0.535], ["C", "4c", 0.2275, 0.0188, 0.2847], ["C", "4c", 0.2387, 0.0202, 0.5747], ["H", "4c", -0.0071, 0.9511, 0.275], ["H", "4c", 0.0042, 0.4312, 0.8384], ["H", "4c", 0.0207, 0.7213, 0.2531], ["H", "4c", 0.0469, 0.092, 0.3382], ["H", "4c", 0.0709, 0.5223, 0.6556], ["H", "4c", 0.0864, 0.6449, 0.0574], ["H", "4c", 0.087, 0.1795, 0.6008], ["H", "4c", 0.0894, 0.9153, 0.1213], ["H", "4c", 0.1124, 0.6723, 0.5613], ["H", "4c", 0.1231, 0.3571, 0.958], ["H", "4c", 0.1082, 0.9563, 0.5947], ["H", "4c", 0.1257, 0.3698, 0.5151], ["H", "4c", 0.1525, 0.5606, 0.8709], ["H", "4c", 0.1704, 0.2099, 0.8192], ["H", "4c", 0.1545, 0.8598, 0.493], ["H", "4c", 0.2407, 0.5177, 0.1696], ["H", "4c", 0.2427, 0.2933, 0.6406], ["H", "4c", 0.2374, 0.8979, 0.1134], ["O", "4c", 0.0346, 0.303, 0.708], ["N", "4c", 0.2127, 0.4351, 0.7644], ["Cl", "4c", 0.1617, 0.8078, 0.9015], ["F", "4c", 0.1312, 0.2008, 0.1834], ["F", "4c", 0.1403, 0.0874, 0.9888]], "relaxed_in": "r²SCAN+rVV10", "starting_structure": "a measured one from the Crystallography Open Database"}, "ground_state": {"method": "r²SCAN+rVV10", "program": "dft", "energy_above_hull_meV_per_atom": 225, "magnetic_order": "none"}, "notes_on_the_results": {"notes": ["Without the coupling, neither edge is a threefold level that lies clear of the other bands, so no split-off energy is given.", "Spins at the valence edge: the band's two branches lie 16 meV apart, with their spins roughly along [1 0 3]. The edge is a valley away from the k-points at which time reversal makes them meet, so it has no linear coefficient.", "Spins at the conduction edge: the band's two branches lie within 1 meV of each other. Near Γ they have no splitting that is linear in k, or one with a coefficient under 0.05 eV Å.", "The remaining notes are on the crystal's structure and ground state.", "Its volume ends 6% smaller than in the measured structure from which it began. The calculation leaves out thermal and zero-point expansion."]}, "run_times": {"this_property": ["r²SCAN single point, 2 runs (76 atoms): 16 s (18 k-points) and 23 s (75 k-points) on 16 vCPUs.", "r²SCAN single point with band energies, 2 runs (76 atoms, 18 k-points): 33 s (bands at 10 k-points) and 51 s (bands at 45 k-points) on 16 vCPUs (Intel Xeon).", "r²SCAN+SOC single point with band energies (76 atoms, 18 k-points, with a search for the band edges over many further k-points): 2.2 min on 16 vCPUs (AMD EPYC).", "Together these used 68 vCPU-minutes."]}}